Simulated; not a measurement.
{"formula": "RbZnSbTe3", "space_group": "Cmcm", "property": "optical response and colour of a metal", "method": {"name": "r²SCAN+rVV10", "program": "dft", "known_error": "In our tests on 21 metals, its reflectance near 633 nm missed the measured one by 4 percentage points in the median, but by 19 to 28 in copper, TiN and AuAl₂, and in an earlier test by 38 in VN."}, "notes": ["The spectrum is that of independent particles, without local fields or spin–orbit coupling. The free electrons' damping isn't calculated, but taken as 0.1 eV. The transitions between bands are smeared by 0.1 eV, and their lifetimes, which would smooth peaks and dips, are left out.", "A reflectance is a flat surface's at normal incidence, and the colour is that of its mirror reflection in daylight. They and ε are means over polarisations. The film is free-standing and has that mean ε, and the sunlight is AM1.5G. The sphere is far smaller than the wavelength, and a value for a range is a mean over photon energy. The dip is the lowest clear local minimum from 390 to 750 nm, and its place is only rough."], "caution": "Some of these results are doubtful; see the notes after them.", "values": {"unscreened_plasma_energy_of_free_electrons_eV": null, "polarisation_of_plasmon_and_onset": "none, as they are those of the mean ε", "lowest_plasmon_eV": null, "interband_onset_eV": null, "reflectance_percent": {"450 nm": 41, "550 nm": 47, "633 nm": 44, "650 nm": 43}, "permittivity_at_633_nm": {"ε1": 13, "ε2": 5.3}, "dip_in_reflectance": {"wavelength_nm": 450, "reflectance_percent": 41}, "interband_ε2": {"0.5 eV": 16, "0.75 eV": 9.4, "1 eV": 8.7, "1.25 eV": 2.5, "1.5 eV": 7.8, "2 eV": 5.5, "3 eV": 13, "5 eV": 6.3}, "colour_CIELAB": {"L*": 73, "a*": -4, "b*": 5, "C*": 6}, "sunlight_absorbed_by_an_opaque_piece_percent": 59, "daylight_through_a_10_nm_film_percent": 31, "width_of_hyperbolic_range_eV": 0.0, "absorption_of_a_small_sphere_in_water_um2_per_um3": {"400 to 700 nm": 11, "700 to 1350 nm": 2.1}, "mean_interband_ε2_from_800_to_2500_nm": 7.9}, "structure": {"cell": {"a": 4.389, "b": 15.747, "c": 11.586}, "sites": [["Rb", "4c", 0, 0.2571, 0.25], ["Zn", "4c", 0, 0.5473, 0.25], ["Sb", "4a", 0, 0, 0], ["Te", "4c", 0, 0.9444, 0.25], ["Te", "8f", 0, 0.3688, 0.5524]], "relaxed_in": "r²SCAN+rVV10", "starting_structure": "a calculated one, made by putting other elements into a structure from the Materials Project or the Crystallography Open Database and relaxing it with the learned potential PET-OMat"}, "ground_state": {"method": "r²SCAN+rVV10", "program": "dft", "energy_above_hull_meV_per_atom": 0, "magnetic_order": "none"}, "notes_on_the_results": {"notes": ["In this method it is a semimetal, whose few free carriers depend on how the Fermi level is smeared. Their plasma energy comes out about 0.6 eV (0.3 along a, 0.2 along b and 1.0 along c), which is too rough to count as a value, and the plasmon gets none either.", "Up to 8 eV, the mean ε₂ of the transitions between bands has local peaks of 16 at 0.5 eV, 8.2 at 1.6 eV and 18 at 2.4 eV. It is already over 1 at 0.3 eV, the lowest energy that is looked at, so no onset is given.", "At 633 nm, by axis, ε is 28 + 2.1i along a, 15 + 0.48i along b and −1.9 + 13i along c. Depending on the polarisation, it reflects 46% along a, 35% along b and 50% along c, a contrast of 16 points by the unrounded values.", "The absorption of a small sphere of it in water has no strong, clear peak between 0.5 and 5 eV, but rises to 73 μm² per μm³ by 5 eV. The sphere's plasmon needs ε₁ near −3.5 and a small ε₂.", "From 3.31 eV to 4.50 eV, ε₁ is negative for one polarisation and positive for another, and that is the widest of several such stretches. But to count as hyperbolic it has to be larger in size than ε₂ in both, and no such range is 0.05 eV wide. Within that stretch it comes nearest at 4.24 eV, where ε is −3.3 + 9.6i along a, −2.9 + 11i along b and 3.4 + 10i along c.", "The remaining notes are on the crystal's structure and ground state.", "The ground state's bands, in r²SCAN+rVV10, touch or overlap only slightly, and that functional can close a real gap."]}, "run_times": {"this_property": ["r²SCAN+rVV10 single point with independent-particle optics (12 atoms, 160 k-points, 40-point k-mesh for the optics, 191 bands, k·p interpolation between the k-points): 77 s on 16 vCPUs (Intel Xeon)."]}}